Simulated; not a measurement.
{"formula": "Rb2ThSi3O9", "space_group": "P6_3/m", "property": "elastic stiffness", "method": {"name": "r²SCAN, from the stresses under strains of about 1% with the atoms relaxed, at 0 K", "program": "dft", "known_error": "In our tests of r²SCAN on semiconductors and insulators without moments, the bulk modulus was typically 6% from the measured one (167 crystals), and the shear modulus 4%, mostly too high (57)."}, "notes": ["The constants are the independent ones, in Voigt's notation, with x along a and y in the plane of a and b.", "The first three moduli are a polycrystal's, as Hill's means of Reuss's and Voigt's bounds, and they give the sound speeds and the Debye temperature. The hydrostatic bulk modulus is a single crystal's, in the limit of zero pressure. The minimum conductivity is Cahill's estimate of what vibrations alone would carry in the same solid fully disordered, at high temperature, and isn't the crystal's.", "An elastically stable crystal can still have unstable vibrations.", "The values leave out spin–orbit coupling.", "The remaining notes are on the crystal's structure and ground state.", "The gap in r²SCAN is typically 20 to 30% too narrow, by our tests."], "structure": {"cell": {"a": 7.312, "c": 10.644}, "sites": [["Rb", "4f", "1/3", "2/3", 0.0566], ["Th", "2b", 0, 0, 0], ["Si", "6h", 0.4013, 0.1316, 0.25], ["O", "6h", 0.4913, 0.3882, 0.25], ["O", "12i", 0.0288, 0.7548, 0.6224]], "relaxed_in": "r²SCAN", "starting_structure": "a measured one from the Crystallography Open Database"}, "values": {"bulk_modulus_GPa": 55.0, "shear_modulus_GPa": 30.2, "young_modulus_GPa": 76.6, "poisson_ratio": 0.27, "elastically_stable": true, "elastic_constants_GPa": {"C11": 92.9, "C12": 27.1, "C13": 37.7, "C33": 108, "C44": 27.6}, "density_g_per_cm3": 4.25, "hydrostatic_bulk_modulus_GPa": 54.6, "bulk_modulus_bounds_GPa": [54.6, 55.4], "shear_modulus_bounds_GPa": [30.1, 30.3], "universal_anisotropy_index": 0.06, "bulk_over_shear_modulus": 1.82, "young_moduli_along_x_y_z_GPa": [77.3, 77.3, 83.9], "linear_compressibilities_along_x_y_z_per_TPa": [6.94, 6.94, 4.43], "longitudinal_sound_speed_km_per_s": 4.73, "transverse_sound_speed_km_per_s": 2.67, "mean_sound_speed_km_per_s": 2.97, "debye_temperature_K": 347, "minimum_lattice_thermal_conductivity_W_per_m_K": 0.87}, "ground_state": {"method": "r²SCAN", "program": "dft", "energy_above_hull_meV_per_atom": 0, "magnetic_order": "none"}, "run_times": {"this_property": ["r²SCAN relaxation in a fixed cell for the elastic constants, 5 runs (30 atoms, 48 k-points): from 14 s (4 steps) to 98 s (5 steps) on 16 vCPUs, summing to 2.9 min."]}}